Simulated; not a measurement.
{"formula": "MnF5", "space_group": "Pnma", "property": "relaxed structure and formation energy", "method": {"name": "r²SCAN+U+rVV10 (U = 1.7 eV on Mn)", "program": "dft", "known_error": "On oxides and halides with a U in our tests, it missed measured formation enthalpies by 0.03 eV per atom and volumes by 2% on average; but in 131 F-rich crystals, r²SCAN+rVV10, mostly without a U, made every volume smaller than the measured one, by 6% on average. Its competing phases and elements may have used one too. Put on one zero, their energies agreed within 0.13 meV per atom in nine of ten, but about one magnetic run in fifty ended in another state."}, "notes": ["The hull is built from a list of measured and predicted phases of these elements, in the same method. Most of those were relaxed by a learned potential and then loosely by DFT, which in a few left the potential's cell as it was.", "The energies of the metals with a U, and of O₂, F₂ and Cl₂, each have a shift that is fitted to measured formation enthalpies.", "In our tests on fluorides of Cr and Co, the method favoured the metal's higher valence by about 0.2 eV per metal atom, which bears on the energy above the hull.", "A label such as F1 counts that element's sites, in the structure's order.", "The formation energy is relative to Mn's fitted energy and F₂'s fitted energy.", "In our tests on five chlorides and bromides, the gap in r²SCAN with a U was up to 1.5 eV too narrow. We have tested no fluoride, whose gap may be several eV too narrow.", "r²SCAN+U+rVV10 can choose the wrong magnetic order, or give one to a crystal that really has none."], "caution": "Some of these results are doubtful; see the notes after them.", "structure": {"cell": {"a": 5.25, "b": 7.877, "c": 7.502}, "sites": [["Mn", "4c", 0.264, 0.25, 0.0783], ["F", "4c", 0.0888, 0.25, 0.3047], ["F", "4c", 0.4257, 0.25, 0.8833], ["F", "4c", 0.4804, 0.25, 0.5305], ["F", "8d", 0.2273, 0.536, 0.6191]], "relaxed_in": "r²SCAN+U+rVV10 (U = 1.7 eV on Mn)", "before_relaxation": {"source": "a guess, made by putting other elements into another crystal's structure, and relaxing or resizing it with learned potentials", "space_group": "Pnma", "cell": {"a": 5.377, "b": 8.673, "c": 7.991}, "sites": [["Mn", "4c", 0.2441, 0.25, 0.0861], ["F", "4c", 0.0613, 0.25, 0.2952], ["F", "4c", 0.4183, 0.25, 0.9091], ["F", "4c", 0.4747, 0.25, 0.5258], ["F", "8d", 0.2424, 0.5567, 0.6331]]}}, "values": {"formation_energy_eV_per_atom": -1.955, "energy_above_hull_meV_per_atom": 74, "band_gap_eV": 0.44, "gap_is_direct": true, "least_direct_gap_eV": 0.44, "density_g_per_cm3": 3.21, "volume_Å3_per_atom": 12.93, "magnetic_order": "ferromagnetic", "kind_of_order_is_decided_in_this_method": true, "net_moment_μB_per_formula_unit": 2.0, "dimensions_of_bonding": 1, "is_polar": false, "nearest_neighbours_Å": {"Mn–F": 1.69}, "neighbours": {"Mn": "6 F at 1.69 to 1.93 Å [MnF₆ octahedron, uneven bonds, angles 82 to 98°]", "F1": "2 Mn at 1.92 and 1.93 Å (146° apart)", "F2": "1 Mn at 1.69 Å", "F3": "1 Mn at 1.70 Å", "F4": "1 Mn at 1.71 Å"}, "shortest_distances_of_other_pairs_Å": {"Mn–Mn": 3.68}, "lowest_mixture_of_other_formulas": [{"formula": "MnF4", "space_group": "I4_1/a", "share_of_atoms": 0.833, "formation_energy_eV_per_atom": -2.435, "structure_is_from": "the Materials Project"}, {"formula": "F2", "share_of_atoms": 0.167}], "energy_above_that_mixture_meV_per_atom": 74}, "notes_on_the_results": {"notes": ["DFT reaches this structure both by itself and after a learned potential has taken the relaxation's first steps. No distortion of lower symmetry was looked for, except any that an order of spins or orbitals brings, so the crystal may be unstable against one.", "Through its 6 F, Mn shares corners with 2 Mn (Mn–F–Mn 146°).", "The strongest bonds, judged by their lengths, form chains, and the shortest contact between those is F–F at 2.66 Å.", "Another structure of this formula, one built by analogy with a form of CrF₅, in space group Pbcm, lies 16 meV per atom below the crystal. That structure has a formation energy of −1.971 eV per atom and 12.5 Å³ per atom, and is listed with 24 atoms in its primitive cell. On its own mesh of k-points, that structure's gap is 0.5 eV in r²SCAN+U+rVV10 (a full calculation may find another magnetic order, and a gap that differs by about 1 eV).", "Occupations of the d shells' natural orbitals, out of 1 for each spin, with U = 1.7 eV on Mn: Mn, majority 0.99, 0.98, 0.56, 0.46, 0.43 and minority 0.35, 0.34, 0.25, 0.20, 0.19.", "The electrons with a U may settle in several states, and this is the lowest that a search found in this cell.", "The band gap is direct, at Γ. Both edges of the gap belong to the majority spin."]}, "run_times": {"relaxation_and_ground_state": ["The learned potential PET-OMat, first guess at the structure, which DFT may not use (24 atoms): 17 s on 4 vCPUs (AMD EPYC).", "r²SCAN+U+rVV10 single point, 13 runs (24 atoms, spin-polarised): from 16 s (16 k-points, light settings) to 36 s (24 k-points) on 4 vCPUs (AMD EPYC), summing to 4.9 min.", "r²SCAN+U+rVV10 single point, 27 runs (spin-polarised): from 11 s (24 atoms, 72 k-points, light settings) to 27 s (48 atoms, 36 k-points, light settings) on 16 vCPUs (AMD EPYC), summing to 8.4 min.", "r²SCAN+U+rVV10 search for the lowest filling of the orbitals, 3 runs (24 atoms, 12 k-points, spin-polarised, light settings): 29 s to 1.8 min each on 4 vCPUs (AMD EPYC), summing to 2.8 min.", "r²SCAN+U+rVV10 relaxation, 6 runs (24 atoms, spin-polarised): from 11 s (24 k-points, 6 steps) to 33 s (128 k-points, 5 steps) on 16 vCPUs, summing to 2.1 min.", "r²SCAN+U+rVV10 single point (24 atoms, 72 k-points, light settings): 38 s on 4 vCPUs (AMD EPYC).", "r²SCAN+U+rVV10 single point with band energies, 2 runs (24 atoms, 128 k-points, spin-polarised): 19 s (bands at 4 k-points) and 34 s (bands at 102 k-points) on 16 vCPUs (AMD EPYC).", "Together these used 3.6 vCPU-hours."]}}